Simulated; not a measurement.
{"material": "amorphous SiO₂/largely crystalline HfO₂ with an oxide layer of 75% La and 25% Ga", "family": "dipole layers between amorphous silica and largely crystalline hafnia", "design": {"dopant": "La", "codopant": "Ga", "share": 25}, "added_cations_1e14_per_cm2": {"Ga": 1.81, "La": 5.44}, "method": "Learned potentials made this structure. NEP89 quenched the two films, and PET-MAD relaxed them, and then, with every mass set to 25 u, melted the middle of the stack at 5000 K, held it at 3200 K for 4.5 ps, cooled it to 1400 K in 9 ps and then to 100 K, and relaxed it. r²SCAN at 500 eV (PAW, Γ point, dipole correction) then relaxed it for up to 12 steps, towards 0.12 eV/Å. Atoms tagged 0 stayed where the potentials put them, and those tagged 2 moved as one body. The undoped stacks' and crystalline oxides' values were calculated beforehand in the DFT code, with the same PAW files. A threshold shift is the vacuum step of a blank, which is the same stack with a layer of HfO₂, less this stack's.", "check_against_measurements": "This method missed its check: for six elements, differences between mean shifts were 0.32 V off, where 0.25 was allowed and predicting no change gives 0.44. That supports a large change's direction, and not its size. The other quantities are unchecked. No measured shift was compared for Ga.", "limits": "There is no silicon channel, gate metal or fixed charge, and the layer was put at the interface by hand. The potentials have no explicit long-range electrostatics. PET-MAD's energies favour large dipoles more than r²SCAN's do, so it probably exaggerates differences between layers. The slab's free faces can set its gap. The melt's height is fixed by an assumed volume for each oxide, which the added thickness mostly repeats.", "note": "This is one small glass. Its step scatters from glass to glass by 0.6 to 1.2 V, depending on the layer, so only the mean of many is a prediction. A state's shares are as the DFT code divides it among the atoms, and another division would give other shares.", "zero_of_the_shifts": "The blank only adds HfO₂ to HfO₂, which should shift nothing, yet its vacuum step lies 0.26 ± 0.05 V from that of the stack with no layer, for an unknown cause. So the zero of these shifts is unsure by about that much, and those from the blank were mostly more negative than the measured ones.", "threshold_shift_of_all_cells_V": {"mean": -0.557, "standard_error": 0.062, "cells": 128, "mean_from_the_stack_with_no_layer": -0.292}, "r2SCAN": {"vacuum_step_hafnia_less_silica_eV": -0.581, "slab_gap_eV": 4.017, "highest_filled_state_shares": {"O": 0.95, "Si": 0.0, "Hf": 0.05, "La": 0.0, "Ga": 0.0}, "lowest_empty_state_shares": {"O": 0.46, "Si": 0.04, "Hf": 0.02, "La": 0.46, "Ga": 0.03}, "threshold_shift_V": -1.277, "largest_force_left_eV_per_angstrom": 0.371, "dopants": {"Ga": {"effective_coordination_number": 4.41, "oxygen_bond_angstrom": 1.898, "share_of_its_oxygens_on_Si": 0.29, "share_of_its_oxygens_on_Hf": 0.29}, "La": {"effective_coordination_number": 4.33, "oxygen_bond_angstrom": 2.348, "share_of_its_oxygens_on_Si": 0.12, "share_of_its_oxygens_on_Hf": 0.65}}, "Si_O_Si_bridges": 46, "oxygens_on_one_Si": 4, "O_O_bonds": 0}, "structure_from_the_learned_potentials": {"cell_angstrom": [10.5, 10.5, 29.0], "elements": "O O Si O Si O O O O O Si Si O O O O O O O Si O O Si O O O O O Si O O O O Si O Si O Si O O Si O O O Si O O O Si O Si Si Si Si Si O O O O O O O O O Si Si Si Si O Si O Si Hf O O O Hf Hf O O O O O O Hf Hf O O O O O O O O O O O O O O O Hf Hf O O Hf Hf O O Hf Hf O O O Hf O O Hf Hf Hf O Hf O O O O O Hf O O Hf Hf O Hf O O O O Hf Hf O O Hf Hf O La Ga O La O La La O Ga O O La O O O O O La O", "tags": "00010011011110000011101100110101000001010110010010111111110011111000000011221221212122212111122122222211211112222122112211212112221121111212111211111111111111111111", "positions_angstrom": [[3.497, 2.172, 6.151], [4.709, 10.22, 8.478], [0.591, 2.062, 8.513], [7.448, 2.57, 9.174], [2.102, 1.363, 6.161], [1.678, 7.81, 5.053], [0.78, 2.177, 10.105], [2.721, 3.91, 10.539], [9.574, 1.588, 8.169], [8.696, 0.566, 10.437], [6.904, 4.004, 9.629], [9.544, 5.18, 11.155], [5.557, 3.833, 10.528], [1.025, 2.388, 5.496], [9.637, 4.157, 6.244], [4.038, 8.484, 5.705], [7.383, 0.137, 8.12], [5.687, 0.768, 6.311], [4.649, 8.371, 10.744], [4.159, 4.546, 11.023], [10.317, 5.986, 9.994], [10.448, 8.305, 8.786], [4.62, 0.986, 9.53], [8.133, 4.598, 10.571], [1.365, 6.654, 7.434], [8.922, 6.267, 7.865], [8.268, 7.604, 10.072], [2.325, 7.817, 9.709], [2.509, 8.99, 5.811], [9.114, 6.361, 12.273], [2.26, 10.498, 5.286], [3.384, 0.97, 10.638], [4.19, 7.248, 8.082], [8.236, 1.189, 8.988], [9.948, 6.637, 5.518], [6.011, 10.142, 7.452], [7.526, 5.428, 5.824], [3.889, 7.393, 9.681], [5.747, 3.474, 6.226], [8.671, 9.084, 12.221], [4.978, 2.168, 6.766], [6.66, 7.36, 12.13], [0.153, 4.128, 11.729], [4.911, 2.234, 8.409], [9.001, 5.64, 6.373], [4.14, 4.6, 12.603], [5.216, 6.1, 6.186], [1.629, 1.094, 7.71], [1.42, 3.192, 11.194], [0.963, 3.523, 7.873], [5.229, 8.13, 12.261], [9.468, 7.07, 9.123], [5.871, 0.637, 12.171], [3.158, 1.175, 12.338], [8.178, 7.638, 11.695], [4.197, 5.958, 10.283], [4.359, 7.365, 13.375], [2.019, 2.354, 12.456], [6.573, 4.87, 8.279], [2.074, 9.091, 7.364], [4.72, 1.618, 12.759], [5.891, 0.759, 10.554], [9.905, 0.806, 12.937], [5.544, 9.652, 12.803], [8.754, 0.227, 12.026], [6.244, 4.941, 6.672], [4.938, 7.596, 6.714], [1.471, 7.997, 8.359], [6.199, 8.6, 6.986], [1.042, 6.544, 5.835], [1.518, 5.007, 5.551], [0.704, 3.779, 6.271], [9.849, 9.085, 19.796], [4.524, 2.607, 20.026], [6.314, 6.58, 22.131], [9.814, 4.057, 21.942], [6.188, 3.768, 19.813], [8.063, 5.465, 22.424], [8.059, 9.344, 23.877], [8.056, 10.492, 20.217], [6.314, 4.056, 21.94], [1.126, 5.204, 20.272], [2.813, 6.579, 22.133], [9.824, 10.42, 18.261], [4.563, 5.466, 22.423], [1.062, 0.217, 22.409], [8.066, 6.905, 23.944], [8.047, 2.696, 19.911], [9.812, 1.336, 22.123], [1.261, 1.132, 16.274], [6.471, 7.414, 18.435], [4.104, 4.496, 15.383], [4.54, 5.197, 20.288], [4.561, 9.345, 23.881], [4.563, 6.904, 23.947], [1.096, 2.658, 19.965], [6.31, 9.308, 21.928], [4.561, 4.091, 23.893], [9.813, 6.582, 22.122], [4.561, 1.649, 23.938], [9.814, 9.311, 21.926], [6.314, 8.055, 23.514], [4.522, 6.568, 18.389], [2.765, 10.372, 18.224], [2.813, 9.306, 21.927], [8.242, 6.45, 18.682], [9.849, 3.745, 19.805], [9.858, 2.411, 18.131], [6.249, 2.311, 18.187], [1.062, 5.465, 22.422], [9.814, 8.053, 23.509], [1.064, 4.091, 23.894], [1.062, 1.648, 23.94], [4.563, 7.946, 19.935], [2.813, 8.054, 23.514], [2.812, 1.332, 22.122], [7.743, 8.178, 15.431], [4.519, 1.141, 18.487], [9.813, 2.798, 23.522], [6.313, 2.798, 23.52], [2.852, 2.46, 18.127], [1.041, 1.193, 18.487], [8.062, 4.091, 23.896], [6.445, 10.232, 18.163], [2.811, 4.055, 21.938], [4.591, 10.447, 20.167], [9.909, 5.12, 18.383], [4.561, 0.216, 22.408], [1.058, 6.904, 23.944], [6.312, 1.332, 22.125], [8.124, 1.217, 18.489], [2.846, 3.828, 19.834], [8.062, 1.649, 23.942], [2.803, 9.035, 19.791], [1.077, 10.478, 20.219], [7.966, 5.178, 20.223], [1.058, 7.94, 20.046], [1.062, 9.344, 23.88], [1.079, 6.477, 18.543], [8.063, 0.219, 22.408], [4.886, 7.276, 16.449], [9.827, 7.647, 18.201], [6.387, 8.986, 19.812], [2.813, 2.798, 23.518], [7.369, 0.899, 12.733], [6.214, 3.735, 16.188], [4.691, 5.623, 13.975], [4.554, 0.703, 16.334], [9.663, 6.095, 15.335], [2.797, 5.133, 18.255], [2.777, 10.019, 15.693], [2.1, 3.996, 16.24], [2.745, 0.07, 13.422], [6.576, 6.859, 15.892], [2.748, 7.695, 18.193], [7.934, 1.337, 16.269], [6.596, 10.063, 15.754], [1.068, 6.145, 16.429], [7.85, 5.678, 16.746], [8.169, 7.959, 20.144], [10.392, 3.958, 15.114], [6.441, 5.513, 14.576], [9.928, 1.774, 15.009], [5.756, 4.832, 18.113]]}, "structure_after_r2SCAN": {"cell_angstrom": [10.5, 10.5, 29.0], "elements": "O O Si O Si O O O O O Si Si O O O O O O O Si O O Si O O O O O Si O O O O Si O Si O Si O O Si O O O Si O O O Si O Si Si Si Si Si O O O O O O O O O Si Si Si Si O Si O Si Hf O O O Hf Hf O O O O O O Hf Hf O O O O O O O O O O O O O O O Hf Hf O O Hf Hf O O Hf Hf O O O Hf O O Hf Hf Hf O Hf O O O O O Hf O O Hf Hf O Hf O O O O Hf Hf O O Hf Hf O La Ga O La O La La O Ga O O La O O O O O La O", "tags": "00010011011110000011101100110101000001010110010010111111110011111000000011221221212122212111122122222211211112222122112211212112221121111212111211111111111111111111", "positions_angstrom": [[3.497, 2.172, 6.151], [4.709, 10.22, 8.478], [0.591, 2.062, 8.513], [7.445, 2.567, 9.206], [2.102, 1.363, 6.161], [1.678, 7.81, 5.053], [0.797, 2.195, 10.096], [2.759, 3.916, 10.666], [9.574, 1.588, 8.169], [8.687, 0.492, 10.356], [6.904, 4.012, 9.643], [9.576, 5.172, 11.097], [5.571, 3.875, 10.569], [1.025, 2.388, 5.496], [9.637, 4.157, 6.244], [4.038, 8.484, 5.705], [7.383, 0.137, 8.12], [5.687, 0.768, 6.311], [4.678, 8.403, 10.681], [4.187, 4.597, 11.121], [10.358, 5.94, 9.918], [10.448, 8.305, 8.786], [4.635, 0.991, 9.487], [8.152, 4.608, 10.55], [1.365, 6.654, 7.434], [8.922, 6.267, 7.865], [8.308, 7.603, 10.057], [2.329, 7.815, 9.704], [2.509, 8.99, 5.811], [9.235, 6.396, 12.184], [2.26, 10.498, 5.286], [3.342, 0.979, 10.476], [4.19, 7.248, 8.082], [8.236, 1.189, 8.988], [9.948, 6.637, 5.518], [6.011, 10.142, 7.452], [7.526, 5.428, 5.824], [3.891, 7.392, 9.676], [5.747, 3.474, 6.226], [8.582, 9.114, 12.196], [4.978, 2.168, 6.766], [6.69, 7.331, 12.027], [0.176, 4.13, 11.716], [4.911, 2.234, 8.409], [9.001, 5.64, 6.373], [4.195, 4.739, 12.7], [5.216, 6.1, 6.186], [1.629, 1.094, 7.71], [1.438, 3.17, 11.216], [0.963, 3.523, 7.873], [5.284, 8.132, 12.172], [9.492, 7.058, 9.111], [5.88, 0.649, 12.14], [3.136, 1.021, 12.138], [8.225, 7.624, 11.68], [4.189, 5.971, 10.303], [4.474, 7.383, 13.323], [2.016, 2.21, 12.416], [6.573, 4.87, 8.279], [2.074, 9.091, 7.364], [4.641, 1.545, 12.67], [5.881, 0.77, 10.529], [10.009, 0.758, 12.672], [5.654, 9.638, 12.751], [8.757, 0.223, 11.926], [6.244, 4.941, 6.672], [4.938, 7.596, 6.714], [1.471, 7.997, 8.359], [6.199, 8.6, 6.986], [1.042, 6.544, 5.835], [1.518, 5.007, 5.551], [0.704, 3.779, 6.271], [10.8, 8.8, 19.011], [5.488, 2.344, 19.302], [7.285, 6.314, 21.356], [10.785, 3.79, 21.166], [7.176, 3.48, 19.072], [9.035, 5.198, 21.648], [9.03, 9.077, 23.102], [9.034, 10.201, 19.466], [7.285, 3.789, 21.164], [2.075, 4.936, 19.498], [3.784, 6.313, 21.357], [10.776, 10.148, 17.49], [5.534, 5.199, 21.648], [2.033, -0.049, 21.634], [9.038, 6.638, 23.168], [9.027, 2.432, 19.172], [10.784, 1.07, 21.348], [2.279, 0.859, 15.681], [7.406, 7.225, 17.526], [5.13, 4.003, 15.042], [5.503, 4.934, 19.509], [5.532, 9.078, 23.106], [5.534, 6.638, 23.171], [2.048, 2.396, 19.244], [7.282, 9.041, 21.152], [5.533, 3.824, 23.117], [10.785, 6.316, 21.346], [5.532, 1.382, 23.162], [10.785, 9.044, 21.15], [7.285, 7.788, 22.738], [5.498, 6.224, 17.717], [3.718, 10.075, 17.532], [3.784, 9.039, 21.152], [9.17, 6.163, 17.883], [10.819, 3.506, 19.033], [10.833, 2.145, 17.382], [7.187, 2.055, 17.48], [2.033, 5.198, 21.647], [10.785, 7.786, 22.733], [2.035, 3.825, 23.119], [2.034, 1.382, 23.164], [5.561, 7.644, 19.204], [3.784, 7.787, 22.739], [3.783, 1.065, 21.346], [8.627, 7.898, 14.726], [5.478, 0.869, 17.749], [10.784, 2.532, 22.746], [7.284, 2.531, 22.744], [3.811, 2.163, 17.434], [2.015, 0.92, 17.792], [9.033, 3.824, 23.12], [7.419, 10.002, 17.447], [3.782, 3.789, 21.163], [5.563, 10.158, 19.408], [10.878, 4.868, 17.582], [5.532, -0.051, 21.632], [2.029, 6.637, 23.168], [7.284, 1.066, 21.35], [9.072, 0.956, 17.776], [3.804, 3.531, 19.088], [9.034, 1.382, 23.166], [3.782, 8.736, 19.055], [2.025, 10.181, 19.474], [8.975, 4.917, 19.455], [2.017, 7.664, 19.255], [2.033, 9.077, 23.104], [2.06, 6.208, 17.777], [9.034, -0.048, 21.633], [5.715, 6.69, 15.618], [10.779, 7.363, 17.394], [7.348, 8.72, 19.035], [3.784, 2.531, 22.742], [7.399, 0.954, 12.653], [7.282, 3.436, 15.445], [5.243, 5.637, 13.962], [5.492, 0.297, 15.665], [10.731, 5.925, 14.654], [3.772, 4.852, 17.532], [3.683, 9.535, 15.121], [3.036, 3.647, 15.529], [2.765, -0.261, 12.985], [7.538, 6.547, 15.188], [3.764, 7.425, 17.44], [8.819, 1.162, 15.631], [7.565, 9.835, 15.038], [2.168, 5.948, 15.685], [8.851, 5.4, 15.922], [9.107, 7.665, 19.325], [11.273, 3.763, 14.577], [7.089, 5.287, 13.859], [10.881, 1.532, 14.597], [6.923, 4.637, 17.445]]}, "run_times": ["melt and quench of 2 cells with the learned potential PET-MAD, 64 runs (164 atoms): 2,234 to 7,259 s each on 4 vCPUs (AMD EPYC, Intel Xeon).", "r²SCAN relaxation, 128 runs (164 atoms): 120 to 1,363 s each on 16 vCPUs (AMD EPYC, Intel Xeon).", "HSE06 single point, 4 runs (164 atoms): 431 to 812 s each on 16 vCPUs (AMD EPYC, Intel Xeon)."]}